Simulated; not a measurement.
{"formula": "YFeO4", "space_group": "I4_1/amd", "property": "lattice thermal conductivity", "of": {"temperature_K": 300}, "method": {"name": "the phonons' Boltzmann equation with three-phonon, four-phonon and isotope scattering but none by spins, and wave-like tunnelling between branches, on forces from r²SCAN+U", "program": "The DFT code, phono3py 4.13 and FourPhonon 1.3, with our own scripts for the force constants", "known_error": "In our test of r²SCAN near 300 K on 44 crystals that are bonded in three dimensions, it lay typically 13% above single crystals' measured values and 50% above polycrystals', and one in ten was off by a factor of 2. None of those was a metal or a magnet, or held hydrogen."}, "notes": ["The crystal is taken as perfectly ordered, and any mixing of its elements on one kind of site, as in a solid solution, would usually lower the conductivity, and greatly if their masses differ widely.", "The conductivity is a mean over directions, for the perfect lattice as it is at 0 K, whether or not that survives to this temperature.", "The force constants were fitted to the forces in 76 randomly displaced supercells, with Born charges found by perturbation theory with PBEsol+U, on the crystal as relaxed in that, with a U of 3.5 eV on Fe.", "The forces are those of the ferromagnetic state that was calculated, at 0 K. Heat that the spins carry is left out, and so is their scattering of phonons. That scattering would lower the lattice's part, above all where the spins are disordered. In our test at 300 K, MnF₂, MnO and MnTe, and NiO and Fe₂O₃ with a U, came out at 0.7 to 1.4 times their measured conductivities, but Cr₂O₃ at 3.4 times.", "The strongest bonds set the cubic forces' share, which says little of a loosely held atom.", "The carriers' medians are weighted by the heat that each mode carries, and that of the free path needn't be the product of the other two. These medians follow whichever modes still carry the heat, so more scattering can raise them.", "Branches are counted from the lowest at each wavevector.", "The phonons' mesh has 686 wavevectors, and a listed mode's share of the heat is that of all its equivalent wavevectors together. The modes nearest Γ also stand for the longer waves that the mesh misses, so their shares, and those of the lowest frequencies, depend on the mesh.", "Tunnelling between branches is in the conductivity, and is left out of the shares of the heat and of the medians.", "The heat capacity and the diffusivity too are the vibrations' alone.", "Wavevectors q are in the reciprocal axes of the conventional cell.", "The remaining notes are on the crystal's structure and ground state.", "In our tests on oxides, the gap in r²SCAN with a U missed measured ones by 0.5 eV on average, and was about as often too wide as too narrow.", "r²SCAN+U can choose the wrong magnetic order, or give one to a crystal that really has none."], "values": {"conductivity_W_per_m_K": 8.0, "conductivity_by_axis_W_per_m_K": {"a": 6.7, "b": 6.7, "c": 10}, "isotopically_pure_conductivity_W_per_m_K": 8.0, "conductivity_in_100_nm_grains_W_per_m_K": 5.9, "conductivity_by_axis_within_one_100_nm_grain_W_per_m_K": {"a": 5.0, "b": 5.0, "c": 7.7}, "frequency_below_which_heat_is_carried_in_100_nm_grains_cm-1": {"50%": 91, "90%": 201}, "percent_of_heat_by_the_lowest_three_branches_in_100_nm_grains": 59, "lattice_thermal_diffusivity_mm2_per_s": 3.3, "isochoric_heat_capacity_MJ_per_m3_K": 2.43, "heat_carriers": {"median_free_path_nm": 21, "median_speed_km_per_s": 3.1, "median_lifetime_ps": 5.8, "percent_of_heat_capacity_that_carries_half_the_heat": 2.1}, "frequency_below_which_heat_is_carried_cm-1": {"50%": 75, "90%": 187}, "percent_of_heat_by_frequency_cm-1": {"0 to 25": 10, "25 to 50": 16, "50 to 75": 24, "75 to 100": 14, "100 to 125": 10, "125 to 150": 9, "150 to 175": 5, "175 to 200": 5, "200 to 225": 1, "225 to 250": 1, "over 250": 5}, "percent_of_heat_by_branch": {"1": 32, "2": 26, "3": 11, "4": 5, "5": 2, "6": 4, "7 to 36": 21}, "modes_that_carry_the_most_heat": [{"branch": 1, "at": "q = (1/7, 0, 0)", "equivalent_wavevectors": 4, "frequency_cm-1": 12, "speed_km_per_s": 1.7, "lifetime_ps": 350, "percent_of_heat": 3.7}, {"branch": 3, "at": "q = (1/7, 0, 1/7)", "equivalent_wavevectors": 8, "frequency_cm-1": 73, "speed_km_per_s": 7.5, "lifetime_ps": 9.5, "percent_of_heat": 3.4}, {"branch": 2, "at": "q = (1/7, 0, 0)", "equivalent_wavevectors": 4, "frequency_cm-1": 19, "speed_km_per_s": 2.8, "lifetime_ps": 100, "percent_of_heat": 2.8}, {"branch": 1, "at": "q = (1/7, 0, 1/7)", "equivalent_wavevectors": 8, "frequency_cm-1": 26, "speed_km_per_s": 2.8, "lifetime_ps": 54, "percent_of_heat": 2.7}, {"branch": 3, "at": "q = (0, 0, 1/7)", "equivalent_wavevectors": 2, "frequency_cm-1": 65, "speed_km_per_s": 8.5, "lifetime_ps": 17, "percent_of_heat": 2.5}, {"branch": 2, "at": "q = (1/7, 0, 1/7)", "equivalent_wavevectors": 8, "frequency_cm-1": 43, "speed_km_per_s": 4.3, "lifetime_ps": 15, "percent_of_heat": 1.8}, {"branch": 2, "at": "q = (2/7, 1/7, 0)", "equivalent_wavevectors": 8, "frequency_cm-1": 50, "speed_km_per_s": 5.6, "lifetime_ps": 11, "percent_of_heat": 1.6}, {"branch": 1, "at": "q = (2/7, 1/7, 1/7)", "equivalent_wavevectors": 16, "frequency_cm-1": 50, "speed_km_per_s": 3.9, "lifetime_ps": 11, "percent_of_heat": 1.6}], "heat_capacity_weighted_anharmonic_linewidth_percent_of_frequency": 2.0, "cubic_forces_at_classical_thermal_displacements_percent_of_harmonic": 18, "four_phonon_percent_of_heat_carrying_phonons_scattering": 13, "tunnelling_percent_of_conductivity": 6}, "structure": {"origin_choice": 2, "cell": {"a": 7.062, "c": 6.351}, "sites": [["Y", "4a", 0, 0.75, 0.125], ["Fe", "4b", 0, 0.25, 0.375], ["O", "16h", 0, 0.0743, 0.1894]], "relaxed_in": "r²SCAN+U (U = 2.5 eV on Fe)", "starting_structure": "a calculated one from the Alexandria database"}, "ground_state": {"method": "r²SCAN+U", "program": "dft", "energy_above_hull_meV_per_atom": 204, "magnetic_order": "ferromagnetic"}, "notes_on_the_results": {"notes": ["The conductivity would be 17% higher without four-phonon scattering, and unchanged in the relaxation-time approximation.", "Our own correction for the longest sound waves, which phono3py's mesh samples poorly, gives 10% of the conductivity.", "The grains' walls are taken to scatter every phonon. The conductivity in grains includes 0.44 W/(m K) of tunnelling, which was calculated again with the walls' scattering added to the modes' widths. The values by axis within one grain include tunnelling.", "Tunnelling isn't calculated again for the mean values without four-phonon scattering and with one isotope of each element, but is held at 0.44 W/(m K).", "By the fitted force constants, the lowest optical mode at Γ is 65 cm⁻¹, moving the atoms mostly perpendicular to c, with 100% of its kinetic energy on O; and the lowest mode of the waves that double the cell, at the zone-boundary point q = (0, 0, 1), is 52 cm⁻¹, moving the atoms mostly perpendicular to c, with 44% of its kinetic energy on Y, 31% on Fe and 25% on O. A mode can be low because its atoms are heavy, so these shares needn't show which atom is held most loosely.", "A separate calculation of its harmonic spectrum, by frozen waves, found no imaginary mode at its own wavevectors.", "The remaining notes are on the crystal's structure and ground state.", "The gap depends on the magnetic order: on the k-points of the final runs in r²SCAN+U, an order with opposed spins at +5.9 meV per Fe has a gap about 0.5 eV wider than the given order's."]}, "run_times": {"this_property": ["Drawing of randomly displaced supercells: 2 s on 4 vCPUs (AMD EPYC).", "r²SCAN+U single point, 80 runs (spin-polarised): from 31 s (48 atoms, 3×3×3 k-mesh) to 3.0 min (60 atoms, 32 k-points) on 16 vCPUs, summing to 81 min.", "PBEsol+U single point, 9 runs (12 atoms, spin-polarised): from 7 s (32 k-points, light settings) to 16 s (256 k-points) on 4 vCPUs (AMD EPYC), summing to 88 s.", "PBEsol+U search for the lowest filling of the orbitals, 2 runs (12 atoms, 3×3×3 k-mesh, spin-polarised, light settings): 5 s each on 4 vCPUs (AMD EPYC).", "PBEsol+U relaxation (12 atoms, 5×5×5 k-mesh, spin-polarised, 7 steps): 20 s on 4 vCPUs (AMD EPYC).", "PBEsol+U single point with band energies (12 atoms, 256 k-points, bands at 97 k-points, spin-polarised): 9 s on 16 vCPUs (AMD EPYC).", "PBEsol+U single point with band energies (12 atoms, 256 k-points, bands at 21 k-points, spin-polarised): 19 s on 4 vCPUs (AMD EPYC).", "PBEsol+U DFPT permittivity and Born charges with their ground state (12 atoms, 256 k-points, further k-points of its own for the field's response, spin-polarised): 54 s on 16 vCPUs (AMD EPYC).", "phono3py and FourPhonon, phonon Boltzmann transport with three-phonon scattering and randomly sampled four-phonon processes, after a fit of force constants to given forces (12 atoms, 686 three-phonon q-points): 2.6 min on 16 vCPUs (Intel Xeon).", "Together these used 23 vCPU-hours."]}}